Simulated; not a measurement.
{"formula": "CsK2LiBr4", "space_group": "Cmcm", "property": "band gap", "method": {"name": "HSE06, without phonons or spin–orbit coupling, but for the values that name the coupling", "program": "dft"}, "notes": ["The change that spin–orbit coupling makes to the gap is from HSE06 made self-consistent with it."], "values": {"band_gap_eV": 5.59, "gap_type": "direct", "valence_top_at": "Γ", "conduction_bottom_at": "Γ", "least_direct_gap_eV": 5.59, "band_gap_with_spin_orbit_eV": 5.44, "least_direct_gap_with_spin_orbit_eV": 5.44}, "structure": {"cell": {"a": 4.541, "b": 15.646, "c": 15.768}, "sites": [["Cs", "4c", 0, 0.1025, 0.25], ["K", "8f", 0, 0.3664, 0.0495], ["Li", "4c", 0, 0.8327, 0.25], ["Br", "4a", 0, 0, 0], ["Br", "4c", 0, 0.4178, 0.25], ["Br", "8f", 0, 0.2638, 0.6252]], "relaxed_in": "r²SCAN+rVV10", "starting_structure": "a calculated one from the Alexandria database"}, "ground_state": {"method": "r²SCAN+rVV10", "program": "dft", "energy_above_hull_meV_per_atom": 15, "band_gap_eV": 4.96, "magnetic_order": "none"}, "notes_on_the_results": {"on_the_method": {"known_error": "In our tests on ten ionic halides to which it gave 4 to 6 eV, HSE06 was 1.1 to 2.6 eV narrower than the measured band gap."}}, "run_times": {"this_property": ["HSE06 single point with band energies (16 atoms, 12 k-points, bands at 4 k-points): 15 s on 16 vCPUs (AMD EPYC).", "r²SCAN+SOC single point with band energies (16 atoms, 12 k-points, with a search for the band edges over many further k-points): 18 s on 16 vCPUs (AMD EPYC).", "HSE06+SOC single point (16 atoms, 12 k-points): 51 s on 16 vCPUs (AMD EPYC).", "r²SCAN single point, 2 runs (16 atoms): 10 s (20 k-points) and 19 s (80 k-points) on 4 vCPUs (AMD EPYC).", "r²SCAN single point with band energies (16 atoms, 20 k-points, bands at 28 k-points): 10 s on 16 vCPUs (Intel Xeon).", "r²SCAN single point with band energies (16 atoms, 20 k-points, bands at 4 k-points): 12 s on 4 vCPUs (AMD EPYC).", "Together these used 28 vCPU-minutes."]}}